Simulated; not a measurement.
{"formula": "Ba3Al3As5", "space_group": "R-3c", "property": "point defect", "of": {"defect": "Si on Al's site", "site": ["Al", "36f", 0.0315, 0.4767, 0.0489]}, "method": {"name": "DD-RSH-CAM supercell at one k-point, with the atoms held where r²SCAN+rVV10 left them after a search in PBEsol, and corrected for its size", "program": "VASP 6.6.1, with our DFT code for the band gap and the permittivities, and pydefect 0.10.1 for the correction", "known_error": "Seventeen donors' levels were 0.19 eV from measured ones on average, but the six deeper than 0.1 eV were 0.4 off and the worst 1.7."}, "notes": ["VASP then ran DD-RSH-CAM on four of the defect's structures and on the perfect cell, with the atoms held. Those are the states that were stable in r²SCAN or might become so, and the hybrid hasn't tested any other charge. The valence-band top is the perfect cell's highest level, moved by r²SCAN's step from its k-point to the true top, and the gap of 2.1 eV is DD-RSH-CAM's by our DFT code. DD-RSH-CAM's share of exact exchange falls from 100% at short range to 12% at long range, which is the inverse of the crystal's electronic permittivity, and is half way between at 0.4 Å.", "Only the nearest neighbours are listed, so longer bonds may be left out.", "The remaining notes are on the crystal's structure and ground state.", "The gap in r²SCAN+rVV10 is typically 20 to 30% too narrow, by our tests."], "caution": "Some of these results are doubtful; see the notes after them.", "values": {"host_band_gap_eV": 2.1, "stable_charges": [1, -1], "further_charges_may_be_stable": true, "transition_levels": [{"charges": "+1/-1", "above_valence_band_eV": 1.55, "below_conduction_band_eV": 0.55}]}, "structure": {"cell": {"a": 14.969, "c": 29.713}, "sites": [["Ba", "6a", 0, 0, 0.25], ["Ba", "12c", 0, 0, 0.1017], ["Ba", "36f", 0.0243, 0.472, 0.3272], ["Al", "18e", 0.271, 0, 0.25], ["Al", "36f", 0.0315, 0.4767, 0.0489], ["As", "18e", 0.6306, 0, 0.25], ["As", "36f", 0.0393, 0.2237, 0.9313], ["As", "36f", 0.0633, 0.1988, 0.3117]], "relaxed_in": "r²SCAN+rVV10", "starting_structure": "a measured one from the Crystallography Open Database"}, "ground_state": {"method": "r²SCAN+rVV10", "program": "our DFT code", "energy_above_hull_meV_per_atom": 0, "magnetic_order": "none"}, "notes_on_the_results": {"notes": ["Charges from +1 to −1 were calculated, in a supercell of 66 atoms whose images lie 13.1 Å apart. There, at one mean-value k-point, away from Γ, VASP relaxed twelve defect structures with PBEsol, and then, with r²SCAN+rVV10, the best at each charge that the defect held. A relaxation stops, often at its first step in the second functional, once it is predicted to gain under 4 meV more in the first or 8 meV in the second, and that gain is counted. One that runs out of steps may have up to 50 meV left. The size correction (after Kumagai and Oba) uses a static permittivity of 16.1. Of two sites it is on the one that is lowest at a charge of +1, by 0.13 eV in PBEsol. Its other charges were started only there, and on another site its levels may differ.", "As the Fermi level rises through the gap, the defect's charge goes from +1 to −1. (+1/−1) lies 1.55 eV above the valence-band top and 0.55 eV below the conduction-band bottom. It takes more than one electron at once, but there the charge 0 lies 0.05 eV higher, so near that a negative U isn't shown.", "Counting from the valence-band top, the study from r²SCAN+rVV10's energies, in HSE06's gap of 1.9 eV, has (+1/0) at 1.34 eV; (0/−1) at 1.46 eV. That puts (+1/0) 0.60 eV and (0/−1) 0.49 eV below HSE06's conduction-band bottom. That study's energy at a charge of 0 isn't plain r²SCAN's, whose self-interaction tends to spread a carrier. The trapped electron's energy is taken from its orbital, as calculated in the same structure without that carrier. Not all of that study's levels are settled.", "At a charge of +1, it has 4 As at 2.33 to 2.45 Å, where Al had 4 As at 2.41 to 2.56 Å. At a charge of −1, it has 3 As at 2.38 to 2.50 Å, where Al had 4 As at 2.41 to 2.56 Å (of which 1 As is now 3.26 Å away), and lies 0.4 Å off the site.", "With self-interaction taken out, the study in r²SCAN traps an electron 0.60 eV from the conduction-band bottom, at a charge of 0. Methods can differ by half an eV or more on such a carrier, even on one structure."]}, "run_times": {"this_property": ["Our DFT code, r²SCAN DFPT permittivity and Born charges with their ground state (66 atoms, 2×2×2 k-mesh, further k-points of its own for the field's response): 2.9 min on 16 vCPUs (AMD EPYC).", "Our DFT code, RPA@r²SCAN dielectric matrix at one q-point with its ground state (66 atoms, 1 k-point, 8,018 empty bands, 100 eV screening cutoff): 79 min on 16 vCPUs (AMD EPYC).", "Our DFT code, DD-RSH-CAM single point (66 atoms, 4 k-points): 14 min on 32 vCPUs (AMD EPYC).", "Our DFT code, r²SCAN single point, 2 runs (66 atoms): 17 s (9 k-points) and 25 s (3×3×3 k-mesh) on 16 vCPUs (AMD EPYC).", "Our DFT code, r²SCAN single point with band energies, 3 runs (66 atoms): from 31 s (16 k-points, bands at 4 k-points) to 75 s (9 k-points, bands at 25 k-points) on 16 vCPUs (AMD EPYC), summing to 2.9 min.", "Our DFT code, HSE06 single point (66 atoms, 4 k-points): 9.6 min on 32 vCPUs (AMD EPYC).", "Our DFT code, r²SCAN DFPT Γ-point phonons, permittivity and Born charges with their ground state (66 atoms, 2×2×2 k-mesh, further k-points of its own for the field's response): 7.6 min on 16 vCPUs (AMD EPYC).", "pydefect, finite-size charge corrections, 19 runs: 2 to 5 s each on 4 vCPUs, summing to 67 s.", "Its runs, timed or not, include those on the perfect crystal, and the semilocal search for the defect's structures."]}}